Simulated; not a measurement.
{"formula": "GeSi2As3", "space_group": "C2/m", "property": "band gap", "method": {"name": "HSE06, without phonons or spin–orbit coupling, but for the values that name the coupling", "program": "dft", "known_error": "In our tests on 150 semiconductors to which it gave 1 to 4 eV, HSE06 missed the measured gap by 0.3 eV on average, and was up to about 1 eV too narrow in ionic ones."}, "notes": ["HSE06's band edges were sought on its k-mesh, at points where the ground state's bands lie at or near their edges, and where its own levels pointed to a narrower gap. So a place that symmetry doesn't fix is usually taken from those bands, and is only rough.", "Coordinates of k are in the reciprocal axes of the conventional cell."], "caution": "The crystal's structure or ground state is in some doubt; see the notes after the results.", "structure": {"cell": {"a": 16.259, "b": 3.701, "c": 9.627, "beta": 106.33}, "sites": [["Ge", "4i", 0.2391, 0, 0.296], ["Si", "4i", 0.1294, 0, 0.4166], ["Si", "4i", 0.4334, 0, 0.9124], ["As", "4i", 0.1498, 0, 0.0443], ["As", "4i", 0.1599, 0, 0.6723], ["As", "4i", 0.4617, 0, 0.6795]], "relaxed_in": "r²SCAN+rVV10", "starting_structure": "a calculated one from the Open Quantum Materials Database"}, "values": {"band_gap_eV": 1.37, "gap_type": "indirect", "valence_top_at": "near k = (1.02, 0.06, −0.12)", "conduction_bottom_at": "near k = (0.14, 0.36, −0.51)", "least_direct_gap_eV": 1.49, "least_direct_gap_at": "zone-boundary point k = (1, 0, −0.5)", "band_gap_with_spin_orbit_eV": 1.37}, "ground_state": {"method": "r²SCAN+rVV10", "program": "dft", "energy_above_hull_meV_per_atom": 8, "band_gap_eV": 1.04, "magnetic_order": "none"}, "notes_on_the_results": {"notes": ["Spin–orbit coupling doesn't change the gap in r²SCAN on this structure, and so is taken not to change HSE06's.", "The remaining notes are on the crystal's structure and ground state.", "The crystal lies 8 meV per atom above another structure of this formula, one from OQMD in space group C2/m too but with its atoms arranged differently."]}, "run_times": {"this_property": ["HSE06 single point with band energies (12 atoms, 60 k-points, bands at 5 k-points): 33 s on 16 vCPUs (AMD EPYC).", "r²SCAN single point, 2 runs (12 atoms): 8 s (36 k-points) and 13 s (144 k-points) on 4 vCPUs (AMD EPYC).", "r²SCAN single point with band energies, 2 runs (12 atoms, 36 k-points): 9 s (bands at 60 k-points) and 10 s (bands at 90 k-points) on 16 vCPUs (AMD EPYC).", "r²SCAN single point with band energies, 2 runs (12 atoms, 36 k-points): 10 s (bands at 15 k-points) and 19 s (bands at 56 k-points) on 4 vCPUs (AMD EPYC).", "r²SCAN+SOC single point with band energies (12 atoms, 36 k-points, with a search for the band edges over many further k-points): 13 s on 16 vCPUs (AMD EPYC).", "Together these used 21 vCPU-minutes.", "Of these, the runs added for a study of the band edges with spin–orbit coupling (methods run: r²SCAN, r²SCAN+SOC) used 12 vCPU-minutes.", "A calculation may also rest on runs that weren't added for it."]}}